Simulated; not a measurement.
{"fragment": "RuO", "formula": "RuO", "covered_by": "CO*, 4 in the cell, or 3.9 a nm²", "face": "Ru(0001)", "about": "Part of a network of reactions for the thermal atomic layer deposition of Ru on itself. The slab was cut from the crystal at rev-vdW-DF2's lattice (a = 2.711, c = 4.276 Å), and is 6.4 Å thick, with its lowest 50% of atoms held. In rev-vdW-DF2's tests of this slab with Cl, CO and an adatom, a finer k-mesh than the energies' moved an energy of adsorption by up to 0.01 eV (0.5%), a wider cell (where the site was the same) by 0.01 eV (0.6%), and more held layers by 0.07 eV (3.3%), where the percentages are of those energies' mean size.", "method": "Plane-wave PAW DFT in our DFT code. rev-vdW-DF2 made the structures and vibrations, from starts that learned potentials proposed, and r²SCAN+rVV10, optB88-vdW and RPBE are single points on those structures. optB88-vdW is close kin to rev-vdW-DF2, so their agreement shows little. RPBE has no dispersion, so it binds large fragments too weakly, to the slab and to each other. A star marks what is adsorbed. Energies are electronic, with no zero-point energy unless they say so. PET-MAD ran with D3 dispersion. The slab is Ru64, with its lowest 32 atoms held, in a cell of 1.02 nm² by 22.5 Å, with a dipole correction. Its k-mesh is 2×2 shifted for structures and 3×3 shifted for energies, which are extrapolated from a Gaussian smearing of 0.2 eV. Each energy had a search for lower electronic states. rev-vdW-DF2's also tested for a magnet, and the other methods have spin only where it found one. In a bond or a structure the slab's atoms are marked (s) and the layer's (l), and z is from the slab's highest atom under the layer alone. Atoms count as bonded within 1.22 times the sum of their covalent radii plus 0.1 Å, and hollows of different stacking aren't told apart. Wavenumbers are with the slab held still, so by the reduced mass the stretch of a bond to one of its atoms is too low, by up to about half where that atom is much the lighter. The layer is held still too, so the stretch of a heavy atom's bond to one of its light atoms can be several times too low. The layer's copies are spectators, and whatever the equation names is added to them. Every structure has that same count, which stay whole on the slab but are arranged anew, and its energy is taken against the layer alone, as its own search arranged it, which needn't be the lowest way. What is added can squeeze the spectators into the rest of a small cell, which can cost more than on a wide face at this coverage. Only a metal atom that is added, bare or in a complex, may bond to spectators, and not if one of its ligands is their like. Any other bond to one counts as another species, and so as another step. Whether such a layer would form, or last at a process's temperature, isn't tested here.", "the_layer_alone_in_rev-vdW-DF2": {"copies_by_their_bonds": {"C to 1 Ru": 4}}, "known_errors": ["Against 9 binding energies of H, O and small molecules on Ru, Rh and Ir, derived from measurements, the mean absolute error was 0.33 eV (29% of the mean size) in rev-vdW-DF2, 0.49 (43%) in r²SCAN+rVV10, 0.33 (29%) in optB88-vdW and 0.29 (25%) in RPBE. In rev-vdW-DF2, all of them were too strong. RPBE's error is mostly that of NH₃ and two alkanes, which it binds too weakly or not at all. In rev-vdW-DF2, 7 differences between them of over 0.2 eV (0.61 on average) were 25% off, and 100% had the right sign. So rev-vdW-DF2 missed our pass mark (0.2 eV and 25%, with differences under 50% off and 85% right in sign). Trends between faces are barely tested. No measured case had a halogen, a precursor or a large ligand, or was on Mo or a compound.", "In all 26 whole reactions that were checked against tabulated enthalpies (of metal halides, carbonyls and RuO₄), all four methods put the way from the gaseous precursor to the film too far uphill, by a mean 1.6 to 1.9 eV a molecule (47% to 57% of the mean size). Their spread doesn't show this error, and how it's shared among the steps is unknown.", "That check is of clean faces. Among spectators only two values were checked, water's binding among O on Ru and CO's barrier to burning among O on Rh (with 0.44 of a layer, against the measured 0.5), and the mean absolute error was 0.18 eV (20% of the mean size) in rev-vdW-DF2, 0.33 (37%) in r²SCAN+rVV10, 0.18 (21%) in optB88-vdW and 0.27 (30%) in RPBE. These are too few for a pass.", "A lower arrangement may exist. A fragment that is no step's reactant has seldom had such a start.", "Of 161 random states and tops on covered faces, a search twice as long from another seed found one lower by over 0.1 eV for 29 (18%), by 1.12 eV at most, and only a higher one for 25. It found one for 1 of the 2 that had none.", "In 14 random cases with no spin in the narrower cells, VASP's r²SCAN+rVV10 gave the saddles' heights over their two ends within 0.008 eV of this program's on average (1.0% of their mean size), and 0.04 eV at worst."], "search": "The learned potential PET-MAD relaxed 56 starts, and then 32 changes to the lowest. Another learned potential relaxed the lowest again. DFT relaxed 5 of the proposed structures.", "reaction": "Ru(solid) + H2O(g) → RuO* + H2(g)", "its_energy_eV": {"covered": {"rev-vdW-DF2": 1.19, "r²SCAN+rVV10": 1.23, "optB88-vdW": 1.13, "RPBE": 1.86, "range": "0.73 eV, 54% of their mean size (0.10 eV without RPBE)", "signs": "agree"}, "clean": {"rev-vdW-DF2": 1.22, "r²SCAN+rVV10": 1.3, "optB88-vdW": 1.08, "RPBE": 1.2}}, "rise_from_the_clean_face_eV": {"rev-vdW-DF2": -0.03, "r²SCAN+rVV10": -0.08, "optB88-vdW": 0.05, "RPBE": 0.66, "range": "0.74 eV, 361% of their mean size (0.13 eV without RPBE)", "signs": "differ"}, "in_rev-vdW-DF2": {"bonded": "Ru to 3 Ru; O to 2 Ru; Ru to a spectator's O", "bonded_on_the_clean_face": "Ru to 3 Ru", "bonds_to_the_slab_Å": {"Ru1–Ru(s)": [2.35, 2.54, 2.56], "O2–Ru(s)": [1.99, 2.13]}, "own_bonds_Å": {"Ru1–O2": 1.98}, "bader_charge_e": -0.3, "bader_charges_e": {"Ru1": 0.56, "O2": -0.86}, "work_function_eV": {"the_layer_alone": 5.94, "with_it": 5.65}, "wavenumbers_cm-1": "120 158 219 268 405 528", "to_the_nearest_spectators_Å": ["Ru1–O(l) 2.15", "O2–C(l) 3.54", "O2–C(l) 3.63"], "structure_Å": "Ru1 0.00 0.00 1.81; O2 -0.95 -1.71 1.56; Ru(s) -1.64 -0.69 -0.01; Ru(s) -0.31 1.67 -0.11; Ru(s) 1.24 -0.69 -0.07; Ru(s) -0.26 -2.95 -0.04; O(l) 0.98 1.82 2.39; C(l) -1.43 -5.21 1.87; C(l) -4.42 -0.66 1.87"}, "run_times": ["a search for a fragment's layers with the learned potential PET-MAD (104 atoms): 2,716 s on 16 vCPUs (AMD EPYC).", "anneals by molecular dynamics, and relaxations with a learned potential, and not DFT (72 atoms): 202 s on one shared H100.", "relaxations with a learned potential, and not DFT, 2 runs (72 to 74 atoms): 1 to 2 s each on one shared H100.", "rev-vdW-DF2 relaxation of a slab in our DFT code, 9 runs (72 to 74 atoms): 74 to 687 s each on 16 vCPUs (AMD EPYC, Intel Xeon).", "rev-vdW-DF2 single point on a slab in our DFT code, with a search for lower electronic states, 3 runs (72 to 74 atoms): 20 to 278 s each on 16 vCPUs (AMD EPYC, Intel Xeon).", "a search for a fragment's poses with the learned potential PET-MAD (66 atoms): 74 s on 16 vCPUs (AMD EPYC).", "a search for a fragment's poses among spectators with the learned potential PET-MAD (74 atoms): 222 s on 16 vCPUs (Intel Xeon).", "r²SCAN+rVV10 single point on a slab in our DFT code, with a search for lower electronic states, 2 runs (72 to 74 atoms): 102 to 129 s each on 16 vCPUs (AMD EPYC).", "optB88-vdW single point on a slab in our DFT code, with a search for lower electronic states, 2 runs (72 to 74 atoms): 41 to 51 s each on 16 vCPUs (AMD EPYC).", "RPBE single point on a slab in our DFT code, with a search for lower electronic states, 2 runs (72 to 74 atoms): 32 to 113 s each on 16 vCPUs (AMD EPYC, Intel Xeon).", "rev-vdW-DF2 force constants of an adsorbate by finite differences in our DFT code (74 atoms): 194 s on 16 vCPUs (AMD EPYC)."]}